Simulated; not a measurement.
{"formula": "SrCuBi", "space_group": "P6_3/mmc", "property": "dilute substitutional solute", "of": {"solute": "Ga"}, "method": {"name": "r²SCAN+rVV10 supercell, relaxed in a fixed cell and corrected for its strain", "program": "dft", "known_error": "In pure non-magnetic metals, plain r²SCAN missed 22 measured heats of solution by 0.13 eV on average and up to 0.5, 32 changes of volume by 0.6 Å³ and up to 3.8, with transition metals' the worst, and 18 bindings with a vacancy by 0.07 eV and up to 0.2, and all three heats at saturation were 0.3 to 0.7 eV too high; no compound was checked."}, "notes": ["One atom of Ga took the place of one of Cu or Bi or Sr in a supercell of 48 atoms that repeats every 11.9 Å, and the atoms were relaxed in the fixed cell. Each of three unlike sites was calculated.", "The values leave out spin–orbit coupling."], "caution": "Some of these results are doubtful; see the notes after them.", "structure": {"cell": {"a": 4.61, "c": 8.85}, "sites": [["Sr", "2a", 0, 0, 0], ["Cu", "2c", "1/3", "2/3", 0.25], ["Bi", "2d", "1/3", "2/3", 0.75]], "relaxed_in": "r²SCAN+rVV10", "starting_structure": "a calculated one from the Materials Project"}, "values": {"heat_of_solution_from_its_element_eV": null, "heat_of_solution_at_saturation_eV": null, "change_of_volume_Å3_per_solute_atom": null}, "ground_state": {"method": "r²SCAN+rVV10", "program": "dft", "energy_above_hull_meV_per_atom": 40, "magnetic_order": "none"}, "notes_on_the_results": {"notes": ["With the Ga on Bi, a check fails. It seems to shift the Fermi level of so small a supercell, which can make its energy far too high. So the numbers below are only as calculated, and none counts as a value.", "Its heat of solution on Cu is 0.42 eV, counted from α-Ga (space group Cmce). By these energies the host lies above a mixture of other phases, and so can't grow in equilibrium. The conditions that those would set stand in for its growth, with a chemical potential, counted from the element at 0 K, of 0.00 eV for Cu. The heat would be 1.02 eV on Bi and 1.41 eV on Sr. At saturation the heat on Cu is 0.90 eV, with chemical potentials, counted from the elements at 0 K, of −0.48 eV for Ga and 0.00 eV for Cu, in equilibrium with elemental Cu and solid Cu₅Ga (structure by analogy). That heat depends on how stable solid Cu₅Ga really is, for which only a predicted structure was used. The higher the heat at saturation, the less dissolves. The host lies 40 meV per atom above its competing phases of other formulas, and is taken as level with them for the chemical potentials, which is a convention: setting them by the host and some of those phases could move a heat by many times that much.", "With the Ga on Cu, relaxing moves the nearest atoms: 3 Bi by 0.06 Å outwards. The Ga ends 0.68 Å off the site, and as nearest neighbours has 3 Bi at 2.84 Å and 3 Sr at 3.10 Å. By the cell's stress and the host's bulk modulus, each atom of Ga would swell the crystal by 8.4 Å³, or 31% of a mean atom's volume. This state has no moments, and no run started with one on the solute.", "On Sr the Ga would change the volume by −7.2 Å³, and has 6 Cu at 3.44 Å and 6 Bi at 3.44 Å.", "No site between the atoms was calculated. Each cell was relaxed again after the Ga had been pushed 0.3 Å off its place, so that no symmetry could hold it. That lowered the cell's energy by 0.49 eV for the lone Ga on Cu, and the results above are for that form. A lower form may still have been missed. Zero-point motion and the entropy of vibrations are left out.", "Only the neutral solute was calculated. The host's bands only touch or overlap slightly, so the real crystal may have a gap, and a charged solute may then cost less.", "The remaining notes are on the crystal's structure and ground state.", "The ground state's bands, in r²SCAN+rVV10, touch or overlap only slightly, and that functional can close a real gap.", "Spin–orbit coupling takes the ground state's density of states at the Fermi level from 0.01 to 0.10 per eV per atom."]}, "run_times": {"this_property": ["Choice of a supercell: 3 s on 16 vCPUs (AMD EPYC).", "r²SCAN+rVV10 single point (6 atoms, 1,000 k-points): 18 s on 4 vCPUs (AMD EPYC 9R45).", "r²SCAN+rVV10 single point, 2 runs (6 atoms, 1,000 k-points): 23 to 24 s each on 4 vCPUs (AMD EPYC).", "r²SCAN+rVV10 single point, 8 runs (48 atoms): from 46 s (16 k-points, spin-polarised) to 5.5 min (5×5×5 k-mesh) on 16 vCPUs (AMD EPYC), summing to 19 min.", "r²SCAN+rVV10 relaxation in a fixed cell, 11 runs (48 atoms, 16 k-points): from 30 s (3 steps) to 2.5 min (spin-polarised, 5 steps) on 16 vCPUs (AMD EPYC), summing to 11 min.", "Together these used 8.1 vCPU-hours.", "Its runs, timed or not, include those on the perfect crystal, but not any shared ones behind its elements' energies and its competing phases."]}}